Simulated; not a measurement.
{"material": "amorphous SiO₂/largely crystalline HfO₂ with an oxide layer of Tl, at 10.9×10¹⁴ cations/cm²", "family": "thinner and thicker dipole layers between amorphous silica and largely crystalline hafnia", "design": {"dopant": "Tl", "codopant": null, "share": 50, "cations": 12}, "added_cations_1e14_per_cm2": {"Tl": 10.88}, "method": "Learned potentials made this structure. NEP89 quenched the two films, and PET-MAD relaxed them, and then, with every mass set to 25 u, melted the middle of the stack at 5000 K, held it at 3200 K for 4.5 ps, cooled it to 1400 K in 9 ps and then to 100 K, and relaxed it. r²SCAN at 500 eV (PAW, Γ point, dipole correction) then relaxed it for up to 12 steps, towards 0.12 eV/Å. Atoms tagged 0 stayed where the potentials put them, and those tagged 2 moved as one body. The undoped stacks' and crystalline oxides' values were calculated beforehand in the DFT code, with the same PAW files. A threshold shift is the vacuum step of a blank, which is the same stack with a layer of HfO₂, less this stack's. The blank's layer has as many cations as this one. What HSE06 adds to the blank is taken from a blank with eight. No cell was tested for whether bonds still join the silica to the hafnia.", "check_against_measurements": "At this dose the method failed its check. With La, Al and Y, mean shifts from the blank were 0.37 V off, where predicting no shift gives 0.29, though the three came out in the measured order. From the stack with no layer, which wasn't the check's zero, they were 0.20 V off. The measured values were interpolated or scaled from other doses, and the other elements and quantities are unchecked at this one. No measured shift was compared for Tl.", "limits": "There is no silicon channel, gate metal or fixed charge, and the layer was put at the interface by hand. The potentials have no explicit long-range electrostatics. PET-MAD's energies favour large dipoles more than r²SCAN's do, so it probably exaggerates differences between layers. The slab's free faces can set its gap. The melt's height is fixed by an assumed volume for each oxide, which the added thickness mostly repeats.", "note": "This is one small glass. Its step scatters from glass to glass by 0.6 to 1.2 V, depending on the layer, so only the mean of many is a prediction. A state's shares are as the DFT code divides it among the atoms, and another division would give other shares.", "zero_of_the_shifts": "The blank only adds HfO₂ to HfO₂, which should shift nothing, yet its vacuum step lies 0.41 ± 0.05 V from that of the stack with no layer, for an unknown cause. So the zero of these shifts is unsure by about that much, and those from the blank were mostly more negative than the measured ones.", "threshold_shift_of_all_cells_V": {"mean": -1.462, "standard_error": 0.076, "cells": 119, "mean_from_the_stack_with_no_layer": -1.042}, "r2SCAN": {"vacuum_step_hafnia_less_silica_eV": -0.346, "slab_gap_eV": 2.699, "highest_filled_state_shares": {"Si": 0.0, "O": 0.49, "Hf": 0.04, "Tl": 0.47}, "lowest_empty_state_shares": {"Si": 0.0, "O": 0.29, "Hf": 0.11, "Tl": 0.59}, "threshold_shift_V": -1.769, "largest_force_left_eV_per_angstrom": 0.034, "dopants": {"Tl": {"effective_coordination_number": 3.03, "oxygen_bond_angstrom": 2.542, "share_of_its_oxygens_on_Si": 0.44, "share_of_its_oxygens_on_Hf": 0.56}}, "Si_O_Si_bridges": 46, "oxygens_on_one_Si": 4, "O_O_bonds": 0}, "structure_from_the_learned_potentials": {"cell_angstrom": [10.5, 10.5, 31.0], "elements": "Si O Si O Si O Si Si O O O Si O Si O O O Si O O O O Si O Si O O O O Si O O O O O O Si Si Si Si Si O O O O O Si O O O O O O O O O Si O O O Si Si O O O Si O Si O O Si Si O O Hf Hf O O Hf O Hf O O O O Hf Hf O Hf O Hf O O Hf O O O O O Hf O Hf O O O O Hf O O O O Hf O O Hf O O Hf Hf O O Hf O Hf Hf O Hf O O O Hf O O O Hf O O O O O O Hf Hf O Tl Tl Tl Tl Tl Tl O Tl O O O Tl Tl Tl O O Tl Tl", "tags": "010100001111110111111101100110010010111010000111100000100001010011010010121221122121122112221112211121211111221211112211122212121221221222121222111111111111111111", "positions_angstrom": [[3.743, 9.258, 7.545], [5.596, 2.935, 11.256], [0.996, 9.025, 6.704], [3.791, 1.048, 10.776], [5.669, 6.847, 7.712], [3.729, 0.395, 7.759], [1.188, 6.043, 6.384], [9.689, 3.949, 6.153], [6.844, 10.234, 12.556], [3.906, 9.32, 12.161], [9.052, 1.213, 12.907], [8.742, 1.227, 9.627], [1.383, 7.347, 10.27], [3.14, 4.435, 12.059], [6.398, 7.084, 9.137], [8.151, 4.581, 15.436], [4.583, 5.194, 12.069], [8.078, 4.811, 13.873], [0.298, 4.921, 10.292], [8.745, 10.44, 10.629], [6.998, 5.102, 10.731], [2.945, 3.382, 13.283], [3.985, 4.706, 6.506], [9.022, 2.503, 10.622], [1.746, 2.231, 13.431], [5.349, 4.508, 5.58], [6.988, 3.467, 7.414], [0.669, 2.647, 12.27], [2.315, 0.773, 12.935], [10.188, 5.199, 8.819], [9.614, 4.097, 7.78], [9.108, 8.999, 12.907], [8.946, 6.193, 9.103], [3.477, 3.138, 6.744], [10.303, 6.767, 12.202], [4.702, 2.614, 8.826], [5.988, 4.418, 11.8], [8.887, 7.448, 12.486], [4.284, 2.514, 10.369], [4.295, 1.884, 7.442], [9.564, 2.593, 12.177], [2.595, 9.152, 6.396], [4.532, 5.652, 7.756], [8.241, 4.316, 5.448], [0.747, 9.041, 8.315], [3.111, 3.598, 10.665], [0.884, 6.153, 11.203], [7.946, 7.489, 11.158], [2.045, 5.587, 12.141], [8.18, 1.117, 6.41], [0.695, 7.567, 6.037], [9.844, 1.242, 8.419], [0.072, 10.287, 6.216], [0.232, 5.026, 5.567], [1.711, 9.937, 10.681], [2.716, 5.594, 5.981], [6.854, 4.629, 6.262], [5.634, 1.477, 6.629], [7.288, 1.22, 8.82], [6.617, 4.356, 13.282], [9.772, 1.103, 6.768], [8.393, 10.354, 12.257], [5.046, 8.304, 7.209], [3.22, 8.6, 8.938], [9.081, 3.95, 12.915], [7.603, 6.418, 9.994], [6.85, 6.189, 6.772], [1.726, 8.748, 9.584], [0.929, 5.877, 7.996], [10.278, 2.436, 5.969], [2.926, 10.449, 11.671], [7.044, 1.832, 7.324], [5.384, 9.827, 15.622], [3.059, 3.106, 23.54], [5.282, 1.337, 19.995], [1.81, 6.598, 25.126], [5.913, 4.852, 25.55], [7.049, 7.19, 19.63], [2.835, 10.046, 21.473], [0.664, 4.849, 25.552], [1.811, 3.1, 25.126], [4.162, 3.112, 19.852], [8.308, 3.099, 23.54], [6.308, 4.852, 18.326], [6.666, 2.731, 20.373], [9.722, 8.348, 24.022], [7.06, 3.1, 25.126], [9.349, 3.468, 19.749], [2.757, 3.065, 21.365], [0.666, 8.349, 25.546], [4.473, 8.352, 24.022], [5.588, 10.102, 23.736], [4.219, 4.773, 21.873], [6.406, 6.799, 17.632], [9.558, 6.38, 19.789], [0.666, 1.35, 25.549], [8.307, 6.603, 23.539], [1.75, 1.205, 21.377], [1.494, 3.262, 19.754], [4.504, 10.134, 17.335], [3.107, 4.854, 25.498], [5.547, 8.431, 20.302], [0.336, 6.597, 23.736], [6.721, 10.324, 20.214], [4.246, 8.368, 21.907], [4.058, 10.068, 19.811], [8.19, 9.933, 21.554], [7.891, 7.531, 16.634], [0.338, 3.1, 23.736], [3.057, 10.1, 23.538], [1.814, 8.379, 21.192], [9.723, 4.848, 24.023], [1.708, 4.859, 21.787], [9.531, 4.897, 21.928], [8.288, 3.263, 21.395], [9.483, 8.448, 21.759], [8.358, 1.354, 25.498], [1.809, 10.099, 25.123], [2.879, 6.57, 21.314], [4.992, 6.335, 16.301], [4.305, 1.327, 21.864], [9.723, 1.351, 24.022], [5.915, 1.35, 25.551], [7.059, 6.601, 25.125], [5.49, 4.678, 20.182], [3.108, 8.35, 25.496], [0.367, 4.879, 20.257], [3.107, 1.352, 25.491], [5.298, 8.446, 18.178], [8.354, 4.852, 25.494], [4.473, 4.852, 24.023], [4.51, 6.549, 20.017], [8.358, 8.351, 25.498], [8.307, 10.102, 23.54], [8.246, 6.698, 21.275], [5.587, 3.101, 23.737], [3.058, 6.601, 23.539], [5.916, 8.353, 25.549], [7.044, 5.015, 21.405], [0.334, 10.099, 23.736], [5.35, 1.274, 17.994], [4.475, 1.35, 24.02], [7.061, 10.101, 25.127], [5.586, 6.602, 23.735], [5.28, 4.05, 15.89], [5.285, 1.073, 13.862], [1.032, 10.108, 15.35], [5.749, 9.548, 10.424], [0.184, 1.313, 19.487], [7.838, 9.827, 15.949], [2.66, 0.114, 17.015], [9.783, 6.25, 16.301], [1.804, 6.19, 19.597], [9.04, 1.324, 21.797], [8.23, 6.446, 13.582], [7.914, 2.916, 17.619], [2.46, 2.616, 17.077], [0.384, 8.277, 19.144], [1.237, 2.062, 14.917], [6.94, 8.33, 21.823], [2.884, 6.917, 17.267], [5.212, 7.871, 13.896]]}, "structure_after_r2SCAN": {"cell_angstrom": [10.5, 10.5, 31.0], "elements": "Si O Si O Si O Si Si O O O Si O Si O O O Si O O O O Si O Si O O O O Si O O O O O O Si Si Si Si Si O O O O O Si O O O O O O O O O Si O O O Si Si O O O Si O Si O O Si Si O O Hf Hf O O Hf O Hf O O O O Hf Hf O Hf O Hf O O Hf O O O O O Hf O Hf O O O O Hf O O O O Hf O O Hf O O Hf Hf O O Hf O Hf Hf O Hf O O O Hf O O O Hf O O O O O O Hf Hf O Tl Tl Tl Tl Tl Tl O Tl O O O Tl Tl Tl O O Tl Tl", "tags": "010100001111110111111101100110010010111010000111100000100001010011010010121221122121122112221112211121211111221211112211122212121221221222121222111111111111111111", "positions_angstrom": [[3.743, 9.258, 7.545], [5.614, 2.944, 11.238], [0.996, 9.025, 6.704], [3.786, 1.063, 10.766], [5.669, 6.847, 7.712], [3.729, 0.395, 7.759], [1.188, 6.043, 6.384], [9.689, 3.949, 6.153], [6.856, 10.28, 12.53], [3.916, 9.32, 12.145], [9.073, 1.227, 12.893], [8.741, 1.232, 9.627], [1.385, 7.35, 10.255], [3.164, 4.453, 12.052], [6.398, 7.084, 9.137], [8.219, 4.566, 15.412], [4.612, 5.202, 12.075], [8.124, 4.808, 13.857], [0.305, 4.928, 10.29], [8.767, 10.444, 10.622], [7.011, 5.108, 10.728], [2.945, 3.39, 13.26], [3.985, 4.706, 6.506], [9.016, 2.516, 10.606], [1.748, 2.241, 13.392], [5.349, 4.508, 5.58], [6.988, 3.467, 7.414], [0.696, 2.623, 12.198], [2.336, 0.778, 12.939], [10.188, 5.199, 8.819], [9.614, 4.097, 7.78], [9.103, 9.01, 12.905], [8.946, 6.193, 9.103], [3.477, 3.138, 6.744], [10.319, 6.792, 12.194], [4.702, 2.614, 8.826], [6.012, 4.418, 11.804], [8.896, 7.457, 12.483], [4.293, 2.526, 10.373], [4.295, 1.884, 7.442], [9.588, 2.599, 12.154], [2.595, 9.152, 6.396], [4.532, 5.652, 7.756], [8.241, 4.316, 5.448], [0.747, 9.041, 8.315], [3.135, 3.628, 10.649], [0.892, 6.162, 11.2], [7.962, 7.504, 11.148], [2.065, 5.604, 12.127], [8.18, 1.117, 6.41], [0.695, 7.567, 6.037], [9.844, 1.242, 8.419], [0.072, 10.287, 6.216], [0.232, 5.026, 5.567], [1.719, 9.949, 10.679], [2.716, 5.594, 5.981], [6.854, 4.629, 6.262], [5.634, 1.477, 6.629], [7.288, 1.22, 8.82], [6.67, 4.326, 13.267], [9.772, 1.103, 6.768], [8.409, 10.37, 12.251], [5.046, 8.304, 7.209], [3.22, 8.6, 8.938], [9.138, 3.965, 12.889], [7.608, 6.427, 9.998], [6.85, 6.189, 6.772], [1.73, 8.757, 9.589], [0.929, 5.877, 7.996], [10.278, 2.436, 5.969], [2.939, 10.457, 11.672], [7.044, 1.832, 7.324], [5.568, 9.99, 15.618], [3.276, 3.353, 23.462], [5.488, 1.582, 19.928], [2.027, 6.845, 25.049], [6.13, 5.1, 25.472], [7.256, 7.399, 19.557], [3.051, 10.292, 21.399], [0.881, 5.096, 25.475], [2.028, 3.347, 25.049], [4.372, 3.348, 19.79], [8.526, 3.347, 23.463], [6.495, 5.026, 18.26], [6.881, 2.96, 20.323], [9.939, 8.595, 23.944], [7.278, 3.348, 25.049], [9.561, 3.724, 19.668], [2.967, 3.304, 21.294], [0.883, 8.596, 25.469], [4.69, 8.599, 23.944], [5.805, 10.349, 23.659], [4.44, 5.017, 21.801], [6.499, 6.968, 17.613], [9.785, 6.641, 19.722], [0.883, 1.598, 25.472], [8.524, 6.851, 23.462], [1.965, 1.445, 21.317], [1.707, 3.491, 19.698], [4.667, 10.363, 17.313], [3.324, 5.101, 25.421], [5.782, 8.681, 20.237], [0.553, 6.844, 23.659], [6.926, 10.572, 20.16], [4.47, 8.62, 21.821], [4.256, 10.32, 19.712], [8.421, 10.18, 21.48], [7.983, 7.534, 16.516], [0.555, 3.348, 23.658], [3.274, 10.347, 23.461], [2.038, 8.624, 21.093], [9.94, 5.096, 23.946], [1.932, 5.122, 21.697], [9.763, 5.14, 21.843], [8.517, 3.507, 21.318], [9.708, 8.697, 21.684], [8.575, 1.601, 25.42], [2.026, 10.346, 25.046], [3.113, 6.821, 21.224], [5.034, 6.486, 16.326], [4.525, 1.553, 21.786], [9.94, 1.598, 23.945], [6.132, 1.598, 25.474], [7.276, 6.848, 25.048], [5.712, 4.895, 20.147], [3.325, 8.598, 25.419], [0.596, 5.127, 20.175], [3.324, 1.6, 25.414], [5.507, 8.688, 18.124], [8.572, 5.099, 25.417], [4.69, 5.099, 23.945], [4.745, 6.777, 19.934], [8.575, 8.598, 25.421], [8.524, 10.349, 23.463], [8.466, 6.937, 21.202], [5.804, 3.348, 23.66], [3.275, 6.848, 23.462], [6.133, 8.601, 25.472], [7.279, 5.25, 21.336], [0.551, 10.347, 23.659], [5.54, 1.503, 17.918], [4.692, 1.598, 23.943], [7.278, 10.348, 25.05], [5.804, 6.85, 23.658], [5.373, 4.175, 15.988], [5.351, 1.175, 13.877], [1.1, 10.186, 15.414], [5.752, 9.559, 10.442], [0.369, 1.547, 19.426], [8.034, 9.879, 16.032], [2.84, 0.335, 16.876], [9.828, 6.142, 16.478], [2.046, 6.435, 19.498], [9.28, 1.568, 21.711], [8.234, 6.438, 13.552], [8.072, 2.99, 17.602], [2.486, 2.788, 16.926], [0.586, 8.521, 19.077], [1.197, 2.11, 14.865], [7.173, 8.571, 21.745], [2.934, 7.183, 17.158], [5.361, 7.989, 13.981]]}, "run_times": ["melt and quench of 2 cells with the learned potential PET-MAD, 64 runs (162 atoms): 2,665 to 5,609 s each on 4 vCPUs (AMD EPYC, Intel Xeon).", "r²SCAN relaxation, 119 runs (162 atoms): 107 to 829 s each on 16 vCPUs (AMD EPYC, Intel Xeon).", "HSE06 single point, 4 runs (162 atoms): 426 to 900 s each on 16 vCPUs (AMD EPYC, Intel Xeon)."]}